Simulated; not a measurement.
{"formula": "CsNbB2O6", "space_group": "Pmn2_1", "property": "relaxed structure and ground state", "method": {"name": "BEEF-vdW", "program": "VASP 6.6.1", "in_general": "The crystal is relaxed with density functional theory in VASP, a plane-wave PAW code, using BEEF-vdW, a nonlocal van der Waals functional that was trained on molecules, solids and surfaces, with spin. DFT starts from a learned potential's guess (PET-MAD or PET-OMat) where that lies near the starting structure, and from the starting structure too where the guess goes far. A few collinear magnetic orders are tried wherever a moment survives, and the relaxation keeps the starting symmetry unless such an order lowers it. All this is at 0 K, for perfectly ordered crystals, without zero-point energy, spin–orbit coupling or a Hubbard U. VASP gives the energies, forces and stresses, and our own optimiser moves the atoms and the cell, with the stress corrected for the finite cutoff."}, "values": {"volume_Å3_per_atom": 15.54, "density_g_per_cm3": 3.67, "formation_energy_eV_per_atom": -2.536, "band_gap_eV": 3.67, "least_direct_gap_eV": 3.78, "magnetic_order": "none"}, "structure": {"cell": {"a": 7.631, "b": 4.131, "c": 9.857}, "sites": [["Cs", "2a", 0, 0.0255, 0], ["Nb", "2a", 0, 0.3851, 0.3921], ["B", "4b", 0.1634, 0.5091, 0.6802], ["O", "2a", 0, 0.5304, 0.7461], ["O", "2a", 0, 0.9548, 0.3917], ["O", "4b", 0.1769, 0.4471, 0.5451], ["O", "4b", 0.1909, 0.4435, 0.2579]], "relaxed_in": "BEEF-vdW", "starting_structure": "a measured one from the Crystallography Open Database", "before_relaxation": {"space_group": "Pmn2_1", "cell": {"a": 7.527, "b": 3.988, "c": 9.717}, "sites": [["Cs", "2a", 0, 0.073, 0], ["Nb", "2a", 0, 0.3852, 0.3913], ["B", "4b", 0.1633, 0.509, 0.6784], ["O", "2a", 0, 0.535, 0.7453], ["O", "2a", 0, 0.94, 0.3904], ["O", "4b", 0.1782, 0.446, 0.5432], ["O", "4b", 0.1902, 0.437, 0.2677]]}}, "measured": ["Measured at an unlisted temperature: a = 7.527 Å, b = 3.988 Å and c = 9.717 Å (Akella and Keszler, Journal of Solid State Chemistry, 1995; COD 1510644). The relaxed volume is 6.5% larger. In the measured cell, the relaxed fractional coordinates put every atom within 0.19 Å of its measured place."], "notes_on_the_results": {"notes": ["Relaxed CsNbB₂O₆: space group Pmn2_1, 20 atoms in the primitive cell, 15.54 Å³ per atom, 3.67 g/cm³", "Neighbours: Cs has 8 O at 3.18 to 3.40 Å [5 more O at 3.79 to 3.87 Å]. Nb has 6 O (5 at 1.78 to 2.04 and 1 at 2.35 Å) [NbO₆ octahedron, uneven bonds, angles 83 to 97°]. B has 3 O (2 at 1.36 and 1 at 1.41 Å). O1 has 2 B at 1.41 Å (125° apart) and 2 Cs at 3.23 and 3.26 Å. O2 has 2 Nb at 1.78 and 2.35 Å (180° apart). O3 has 1 B at 1.36 Å, 1 Nb at 2.04 Å (B–O–Nb 134°) and 2 Cs at 3.18 and 3.32 Å. O4 has 1 B at 1.36 Å, 1 Nb at 1.98 Å (B–O–Nb 172°) and 1 Cs at 3.40 Å. The shortest Cs–B distance is 3.67 Å.", "DFT ends in this structure both from the starting structure and from a learned potential's guess.", "Formation energy: −2.536 eV per atom, from bcc Cs (space group Im-3m), bcc Nb (space group Im-3m), α-rhombohedral B (space group R-3m) and O₂ molecules.", "Magnetism: no moments survive from a start with parallel spins.", "Band gap (BEEF-vdW): 3.67 eV, indirect, from the zone-boundary point k = (0, 0.5, 0) to Γ. The least direct gap is 3.78 eV, at Γ. Here k is in the reciprocal axes of the conventional cell."]}, "run_times": {"this_calculation": ["VASP, BEEF-vdW single point, 3 runs (20 atoms): from 65 s (16 k-points, spin-polarised, light settings) to 1.9 min (72 k-points) on 32 vCPUs, summing to 4.2 min.", "The learned potential PET-OMat, finite-difference Hessian to precondition DFT's relaxation, 2 runs (20 atoms): 9 to 13 s each on 4 vCPUs (AMD EPYC).", "VASP, BEEF-vdW relaxation, 2 runs (20 atoms): 3.9 min (12 k-points, 6 steps) and 4.6 min (16 k-points, 5 steps) on 32 vCPUs.", "VASP, BEEF-vdW single point with band energies (20 atoms, 36 k-points, bands at 106 k-points): 5.3 min on 32 vCPUs (AMD EPYC).", "Together these used 9.7 vCPU-hours."]}}